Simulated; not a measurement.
{"material": "amorphous Ge₂₃Te₇₇", "nominal_atomic_percent": {"Ge": 23.0, "Te": 77.0}, "how_its_cells_were_made": "A learned potential (a NEP) cooled 6 melts of about 100 atoms (starting temperature 1200 K) at 0.7 K/ps, under 0.3 GPa, and another, PET-MAD, annealed them. VASP, in r²SCAN+rVV10 without spin, then relaxed each glass's atoms and volume at 0 K. The melts were cooled under a load, which was chosen to bring six trial glasses near their measured densities. So fast a quench leaves more disorder than a real glass has, and the composition may really crystallise or unmix.", "cell": "Number 5 of 6. One cell's values scatter about the glass's.", "atoms_in_the_cell": {"Ge": 23, "Te": 77}, "structure": {"method": "A learned potential's quench, last relaxed in r²SCAN+rVV10 by our DFT code.", "cubic_cell_side_angstrom": 15.13, "positions_angstrom": {"Ge": [[7.2, 4.7, 4.94], [4.34, 10.9, 10.5], [4.46, 10.3, 4.39], [12.95, 14.02, 10.15], [1.87, 12.3, 2.78], [4.75, 11.75, 13.51], [1.19, 4.3, 13.76], [10.79, 9.51, 5.13], [8.28, 0.43, 5.69], [1.56, 10.41, 7.34], [8.16, 2.28, 2.03], [12.92, 10.68, 8.39], [6.63, 2.4, 12.58], [14.11, 14.16, 4.05], [13.55, 1.55, 7.31], [14.24, 8.0, 0.1], [8.2, 10.54, 10.39], [0.22, 4.35, 11.41], [3.12, 6.82, 8.78], [5.54, 7.68, 11.78], [6.13, 3.79, 1.47], [14.45, 7.84, 9.77], [5.96, 2.06, 8.71]], "Te": [[10.85, 9.62, 1.03], [2.91, 12.99, 12.04], [0.82, 5.3, 9.01], [4.34, 12.25, 8.08], [6.97, 13.1, 8.43], [10.51, 1.1, 4.5], [5.09, 12.53, 0.88], [12.78, 4.72, 11.68], [0.61, 7.69, 13.11], [3.73, 2.98, 2.33], [9.24, 9.08, 12.48], [14.02, 13.61, 12.53], [8.97, 3.17, 11.63], [13.81, 3.74, 4.06], [9.66, 3.83, 14.24], [4.73, 5.13, 6.32], [12.06, 6.26, 9.42], [6.51, 1.7, 4.24], [13.34, 1.84, 13.8], [4.0, 9.25, 13.27], [10.39, 14.86, 12.48], [10.57, 11.03, 7.32], [9.72, 6.7, 11.04], [2.11, 9.24, 9.78], [8.47, 1.21, 8.23], [2.53, 8.83, 5.34], [14.37, 12.95, 8.2], [4.06, 5.63, 11.03], [10.45, 13.3, 10.1], [12.75, 9.9, 3.15], [5.56, 4.41, 14.04], [10.91, 7.02, 6.01], [3.89, 12.84, 4.35], [13.17, 6.47, 3.57], [7.27, 0.42, 14.12], [11.77, 7.27, 14.96], [8.8, 6.48, 1.79], [4.48, 1.09, 6.72], [0.63, 1.69, 11.46], [6.55, 4.65, 8.98], [10.78, 12.46, 3.08], [1.32, 14.44, 1.39], [14.34, 8.83, 7.14], [8.46, 9.79, 3.89], [6.13, 6.21, 2.56], [12.82, 13.87, 1.77], [6.5, 9.81, 5.94], [8.18, 6.88, 6.51], [6.29, 8.75, 9.56], [2.04, 10.12, 1.27], [8.83, 4.08, 7.35], [10.91, 12.62, 14.08], [5.02, 9.59, 1.95], [0.41, 11.45, 11.67], [1.02, 0.7, 3.9], [0.36, 6.63, 1.99], [2.56, 6.36, 14.56], [10.93, 1.58, 0.11], [0.94, 1.85, 6.89], [12.86, 1.52, 9.82], [8.71, 14.07, 2.21], [4.74, 0.15, 0.07], [12.29, 14.58, 6.06], [12.85, 10.06, 10.9], [8.32, 12.38, 15.13], [2.48, 2.05, 13.57], [7.73, 13.0, 5.75], [14.36, 10.59, 0.59], [0.01, 11.8, 4.63], [2.48, 14.74, 8.01], [6.74, 12.32, 11.84], [3.22, 5.23, 3.9], [9.71, 4.24, 3.15], [7.46, 6.81, 13.38], [4.86, 1.36, 10.91], [12.54, 3.8, 6.54], [14.3, 4.05, 0.29]]}}, "density": {"method": "The volume that VASP's r²SCAN+rVV10 gave after the learned potential's quench.", "known_error": "It was about 4% under the measured density in 32 chalcogenide glasses and films.", "g_per_cm3": 5.51}, "thermal_conductivity": {"method": "Calculated by the harmonic theory of Allen and Feldman, in r²SCAN+rVV10 without spin, by our plane-wave PAW DFT code. That relaxed the cell's atoms again at its volume, to 0.003 eV/Å, and found its force constants by perturbation theory, at 300 eV and Γ. They were interpolated to 4×4×4 wavevectors. The long-ranged forces of the Born charges are left out in this cell, where the filled and empty levels at that k-point, which may be a defect's, lie within 0.5 eV, and the levels there are smeared by 0.05 eV. A mode's diffusivity sums its couplings to the others by the heat flux, and we gave that sum's delta function a Gaussian's standard deviation of 0.27 meV, which is four spacings of the lower half of the modes. The modes have Bose–Einstein statistics, and the structure is frozen at every temperature. Anharmonicity, the long free paths of sound waves, any electrons' heat and a film's interfaces are left out.", "known_error": "It usually reads low, and it failed its check on changes. For about 35 chalcogenide glasses and films at room temperature, it gave a median of about 0.75 of the measured value, and 0.6 to 1.15 for eight in ten. Most bulk selenides read about 0.7, as did Ge₂Sb₂Te₅, the best-measured film, while one laboratory's films and two Te-rich glasses mostly read high. It followed the changes among bulk Ge–Ga–Se glasses, but among like tellurides it did worse than assuming none. Other temperatures are unchecked, and many such glasses soften or crystallise below 600 K.", "at_300_k_w_per_m_k": 0.122, "along_x_y_and_z_at_300_k_w_per_m_k": [0.126, 0.127, 0.113], "by_temperature_w_per_m_k": {"100 K": 0.116, "150 K": 0.12, "200 K": 0.121, "250 K": 0.122, "300 K": 0.122, "400 K": 0.122, "500 K": 0.123, "600 K": 0.123}}, "run_times": ["r²SCAN+rVV10 relaxation, perturbation theory and Allen–Feldman sums in our DFT code (100 atoms): 3,260 s on 16 vCPUs (AMD EPYC)."]}